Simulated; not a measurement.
{"step": "Si2Cl6* → SiCl2SiCl3* + Cl*", "covered_by": "iPr-amd*, 2 in the cell, or 1.3 a nm²", "abbreviations": {"iPr-amd": "N,N'-diisopropylacetamidinate, C8H17N2"}, "face": "CoSi₂(111)", "about": "Part of a network of reactions for the thermal atomic layer deposition of CoSi2 on itself. The slab was cut from the crystal at rev-vdW-DF2's lattice (a = 5.349 Å), and is 10.7 Å thick, with its lowest 50% of atoms held and Si outermost. In rev-vdW-DF2 it had the lowest surface energy of 18 endings of 9 low-index faces that aren't polar, each in its smallest cell, at chemical potentials midway between those of the film's equilibria with its two neighbouring solids. In rev-vdW-DF2's tests of this slab with Cl, CO and an adatom, a finer k-mesh than the energies' moved an energy of adsorption by up to 0.02 eV (1.6%), a wider cell (where the site was the same) by 0.01 eV (1.2%), and more held layers by 0.09 eV (7.5%), where the percentages are of those energies' mean size.", "method": "Plane-wave PAW DFT in our DFT code. rev-vdW-DF2 made the structures and vibrations, from starts that learned potentials proposed, and r²SCAN+rVV10, optB88-vdW and RPBE are single points on those structures. optB88-vdW is close kin to rev-vdW-DF2, so their agreement shows little. RPBE has no dispersion, so it binds large fragments too weakly, to the slab and to each other. A star marks what is adsorbed. Energies are electronic, with no zero-point energy unless they say so. PET-MAD ran with D3 dispersion. The slab is Co48Si96, with its lowest 72 atoms held, in a cell of 1.49 nm² by 32.5 Å, with a dipole correction. Its k-mesh is 2×2 shifted for structures and 3×3 shifted for energies, which are extrapolated from a Gaussian smearing of 0.2 eV. Each energy had a search for lower electronic states. rev-vdW-DF2's also tested for a magnet, and the other methods have spin only where it found one. In a bond or a structure the slab's atoms are marked (s) and the layer's (l), and z is from the slab's highest atom under the layer alone. Atoms count as bonded within 1.22 times the sum of their covalent radii plus 0.1 Å, and hollows of different stacking aren't told apart. Wavenumbers are with the slab held still, so by the reduced mass the stretch of a bond to one of its atoms is too low, by up to about half where that atom is much the lighter. The layer is held still too, so the stretch of a heavy atom's bond to one of its light atoms can be several times too low. The layer's copies are spectators, and whatever the equation names is added to them. Every structure has that same count, which stay whole on the slab but are arranged anew, and its energy is taken against the layer alone, as its own search arranged it, which needn't be the lowest way. What is added can squeeze the spectators into the rest of a small cell, which can cost more than on a wide face at this coverage. Only a metal atom that is added, bare or in a complex, may bond to spectators, and not if one of its ligands is their like. Any other bond to one counts as another species, and so as another step. Whether such a layer would form, or last at a process's temperature, isn't tested here. Each reactant and product is at its lowest found, in a cell of its own with the whole layer. But Si2Cl6* was sought by landing the free molecule, so a lower form may lie behind a barrier. A path may pass through such a form, and the values still count from the given one.", "the_layer_alone_in_rev-vdW-DF2": {"copies_by_their_bonds": {"N to 1 Co; N to 1 Si": 2}}, "search": "The learned potential PET-MAD began 18 scans and 40 guesses with the bonds half made, tried tops in 64 further arrangements of the spectators, and refined the lowest. DFT tried 3 of its lowest paths, and a lower one may exist. Moves between sites, of the spectators too, are taken to be faster than the step.", "known_errors": ["Against 15 barriers of small molecules on Ru, Rh, Ir and NiAl, derived from measurements (three are those of functionals that match molecular beams, one of them RPBE), the mean absolute error was 0.41 eV (46% of the mean size) in rev-vdW-DF2, 0.50 (55%) in r²SCAN+rVV10, 0.35 (39%) in optB88-vdW and 0.16 (18%) in RPBE. On average rev-vdW-DF2 put the 7 from the gas 0.56 eV (77%) too low, the 5 splittings on the surface 0.29 eV (31%) too low and the 3 recombinations 0.28 eV (22%) too high. In rev-vdW-DF2, 29 differences between them of over 0.2 eV (0.87 on average) were 58% off, and 86% had the right sign. So rev-vdW-DF2 missed our pass mark (0.2 eV and 25%, with differences under 50% off and 85% right in sign). RPBE met it. Trends between faces are barely tested. No measured case had a halogen, a precursor or a large ligand, or was on Mo or a silicide.", "That check is of clean faces. Among spectators only two values were checked, water's binding among O on Ru and CO's barrier to burning among O on Rh (with 0.44 of a layer, against the measured 0.5), and the mean absolute error was 0.18 eV (20% of the mean size) in rev-vdW-DF2, 0.33 (37%) in r²SCAN+rVV10, 0.18 (21%) in optB88-vdW and 0.27 (30%) in RPBE. These are too few for a pass.", "A lower arrangement may exist. A fragment that is no step's reactant has seldom had such a start.", "Of 161 random states and tops on covered faces, a search twice as long from another seed found one lower by over 0.1 eV for 29 (18%), by 1.12 eV at most, and only a higher one for 25. It found one for 1 of the 2 that had none.", "In 14 random cases with no spin in the narrower cells, VASP's r²SCAN+rVV10 gave the saddles' heights over their two ends within 0.008 eV of this program's on average (1.0% of their mean size), and 0.04 eV at worst."], "outcome": "The top is a saddle that was converged on DFT's forces, with a negative curvature along its mode. DFT relaxations from its two sides gave the structures before and after it. Those could stop at 0.05 eV/Å, so either may be a shelf and no true minimum.", "top_above_the_reactants_eV": {"covered": {"rev-vdW-DF2": 0.61, "r²SCAN+rVV10": 0.62, "optB88-vdW": 0.61, "RPBE": 1.8, "range": "1.19 eV, 131% of their mean size (0.01 eV without RPBE)"}, "clean": {"rev-vdW-DF2": 0.85, "r²SCAN+rVV10": 0.83, "optB88-vdW": 0.93, "RPBE": 1.33}}, "top_above_the_free_molecule_eV": {"covered": {"rev-vdW-DF2": 0.09, "r²SCAN+rVV10": 0.07, "optB88-vdW": -0.14, "RPBE": 2.15, "range": "2.29 eV, 374% of their mean size (0.23 eV without RPBE)", "signs": "differ"}, "clean": {"rev-vdW-DF2": 0.36, "r²SCAN+rVV10": 0.32, "optB88-vdW": 0.28, "RPBE": 1.71}}, "rise_of_the_top_from_the_clean_face_eV": {"rev-vdW-DF2": -0.27, "r²SCAN+rVV10": -0.25, "optB88-vdW": -0.43, "RPBE": 0.45, "range": "0.88 eV, 251% of their mean size (0.18 eV without RPBE)", "signs": "differ, but only by RPBE's"}, "rates": {"about": "By transition-state theory, at kT/h over the highest in free energy of the top and the two sides, with no tunnelling, diffusion or count of equivalent paths. Where two fragments meet, a constant is per site, and is to be multiplied by both coverages. The adsorbate's atoms vibrate harmonically on a rigid slab, with imaginary modes and those under 50 cm⁻¹ raised to that, which understates the entropy of what is loosely bound. They leave out the layer's own vibrations and the entropy of its arrangements. The products apart have no energy here, so no rise to them is counted.", "°C": [200, 300, 400], "forward": {"rev-vdW-DF2_zero_point_change_to_the_top_eV": -0.03, "rev-vdW-DF2_prefactor_over_the_top_at_300_°C_per_s": "1.2e+12", "log10_rate_constant_per_s": {"rev-vdW-DF2": [5.8, 7.0, 7.7], "r²SCAN+rVV10": [5.7, 6.9, 7.7], "optB88-vdW": [5.9, 7.0, 7.8], "RPBE": [-6.9, -3.5, -1.2], "range": [12.8, 10.5, 9.0], "range_without_RPBE": [0.2, 0.1, 0.1]}}, "from_the_gas": {"about": "Of an ideal gas that is trapped at every collision, and then either leaves or takes this step, on 15 sites a nm². It assumes a free way to where the path begins, which may be a ready hole in the layer, so the real chance may be orders of magnitude lower.", "collisions_per_site_and_s_at_10_Pa": [4900.0, 4500.0, 4100.0], "log10_chance_per_collision_if_the_way_in_is_free": {"rev-vdW-DF2": [-6.2, -5.9, -5.6], "r²SCAN+rVV10": [-6.1, -5.7, -5.5], "optB88-vdW": [-3.8, -3.9, -3.9], "RPBE": [-28.2, -24.0, -21.1], "range": [24.4, 20.1, 17.2], "range_without_RPBE": [2.4, 2.0, 1.7]}}}, "in_rev-vdW-DF2": {"apart": {"Si2Cl6*": "it lies clear of the slab", "Cl*": "Cl to 1 Si"}, "along_the_path": {"before": {"eV_against_the_top_on_the_structures_mesh": -0.45, "parting_Si2–Cl4_Å": 2.05, "bonded": "it lies clear of the slab"}, "top": {"eV_against_the_top_on_the_structures_mesh": 0.0, "parting_Si2–Cl4_Å": 2.11, "bonded": "no bond to the slab"}, "after": {"eV_against_the_top_on_the_structures_mesh": -0.89, "parting_Si2–Cl4_Å": 3.63, "bonded": "Si to 1 Si; Cl to 1 Si"}}, "at_the_top": {"bonds_to_the_slab_Å": "none, and the nearest contact is 3.07 Å", "own_bonds_Å": {"Cl1–Si2": 2.11, "Si2–Cl3": 2.1, "Si2–Cl4": 2.11, "Si2–Si5": 2.36, "Si5–Cl6": 2.07, "Si5–Cl7": 2.08, "Si5–Cl8": 2.07}, "bader_charge_e": -0.42, "bader_charges_e": {"Cl1": -0.73, "Si2": 2.08, "Cl3": -0.73, "Cl4": -0.73, "Si5": 1.9, "Cl6": -0.74, "Cl7": -0.74, "Cl8": -0.74}, "work_function_eV": {"the_layer_alone": 3.42, "with_it": 4.22}, "wavenumbers_cm-1": "88i 17 23 26 56 59 81 93 99 102 120 125 142 149 150 194 196 287 334 496 499 533 536 546", "to_the_nearest_spectators_Å": ["Cl1–H(l) 2.72", "Cl4–H(l) 2.73"], "structure_Å": "Cl1 0.00 0.00 2.95; Si2 0.99 1.86 3.11; Cl3 3.08 1.87 2.93; Cl4 0.00 3.72 2.99; Si5 0.93 1.82 5.47; Cl6 1.89 3.44 6.33; Cl7 -1.03 1.84 6.15; Cl8 1.83 0.13 6.27; H(l) -2.55 -0.81 2.45; H(l) -2.55 4.55 2.45"}}, "notes": ["Some of the clean face's values are from a cell of another width.", "In RPBE the reactant lies above the free molecule at this structure, so barriers and rates from that state mean little there."], "run_times": ["a search for a fragment's layers with the learned potential PET-MAD (279 atoms): 5,493 s on 16 vCPUs (AMD EPYC).", "anneals by molecular dynamics, and relaxations with a learned potential, and not DFT (198 atoms): 154 s on one shared H100.", "relaxations with a learned potential, and not DFT (198 atoms): 2 s on one shared H100.", "rev-vdW-DF2 relaxation of a slab in our DFT code, 4 runs (198 atoms): 214 to 551 s each on 16 vCPUs (AMD EPYC).", "rev-vdW-DF2 single point on a slab in our DFT code, with a search for lower electronic states, 2 runs (198 atoms): 123 to 1,160 s each on 16 vCPUs (AMD EPYC, Intel Xeon).", "a search for a fragment's poses with the learned potential PET-MAD (152 atoms): 1,192 s on 16 vCPUs (Intel Xeon).", "a search for a step's saddles with the learned potential PET-MAD, 2 runs (152 to 206 atoms): 2,127 to 5,158 s each on 16 vCPUs (AMD EPYC, Intel Xeon).", "a search for a fragment's poses among spectators with the learned potential PET-MAD (206 atoms): 936 s on 16 vCPUs (AMD EPYC).", "rev-vdW-DF2 search for a saddle and its ends in our DFT code, with the learned potential PET-MAD choosing the steps (206 atoms): 3,422 s on 16 vCPUs (AMD EPYC).", "r²SCAN+rVV10 single point on a slab in our DFT code, with a search for lower electronic states (198 atoms): 424 s on 16 vCPUs (AMD EPYC).", "optB88-vdW single point on a slab in our DFT code, with a search for lower electronic states (198 atoms): 116 s on 16 vCPUs (AMD EPYC).", "RPBE single point on a slab in our DFT code, with a search for lower electronic states (198 atoms): 100 s on 16 vCPUs (AMD EPYC).", "rev-vdW-DF2 single point on a slab in our DFT code, with a search for lower electronic states (206 atoms): 400 s on 32 vCPUs (AMD EPYC).", "r²SCAN+rVV10 single point on a slab in our DFT code, with a search for lower electronic states (206 atoms): 228 s on 32 vCPUs (AMD EPYC).", "optB88-vdW single point on a slab in our DFT code, with a search for lower electronic states (206 atoms): 76 s on 32 vCPUs (AMD EPYC).", "RPBE single point on a slab in our DFT code, with a search for lower electronic states (206 atoms): 63 s on 32 vCPUs (AMD EPYC).", "rev-vdW-DF2 force constants of an adsorbate by finite differences in our DFT code, 2 runs (206 atoms): 787 to 2,070 s each on 16 vCPUs (AMD EPYC, Intel Xeon)."]}